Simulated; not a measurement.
{"formula": "Ba2Sr3InAl5", "space_group": "P-6m2", "property": "optical response and colour of a metal", "method": {"name": "r²SCAN", "program": "dft", "known_error": "In our tests on 21 metals, its reflectance near 633 nm missed the measured one by 4 percentage points in the median, but by 19 to 28 in copper, TiN and AuAl₂, and in an earlier test by 38 in VN."}, "notes": ["The spectrum is that of independent particles, without local fields or spin–orbit coupling. The free electrons' damping isn't calculated, but taken as 0.1 eV. The transitions between bands are smeared by 0.1 eV, and their lifetimes, which would smooth peaks and dips, are left out.", "A reflectance is a flat surface's at normal incidence, and the colour is that of its mirror reflection in daylight. They and ε are means over polarisations. The film is free-standing and has that mean ε, and the sunlight is AM1.5G. The sphere is far smaller than the wavelength, and a value for a range is a mean over photon energy. The dip is the lowest clear local minimum from 390 to 750 nm, and its place is only rough.", "The lowest plasmon is taken as the first energy at which ε₁ rises through zero with an ε₂ under 2, or under 5 if that zero is sharp. The strongest peak of energy loss can lie far higher. Over 8 eV ε₁ often grazes zero, so the plasmon can be many eV wide, and another zero could have counted. Its energy hasn't been tested against measurement."], "values": {"unscreened_plasma_energy_of_free_electrons_eV": 2.26, "polarisation_of_plasmon_and_onset": "none, as they are those of the mean ε", "lowest_plasmon_eV": 10.41, "interband_onset_eV": null, "reflectance_percent": {"450 nm": 48, "550 nm": 52, "633 nm": 50, "650 nm": 49}, "permittivity_at_633_nm": {"ε1": 1.6, "ε2": 17}, "dip_in_reflectance": {"wavelength_nm": 480, "reflectance_percent": 45}, "interband_ε2": {"0.5 eV": 52, "0.75 eV": 43, "1 eV": 36, "1.25 eV": 23, "1.5 eV": 15, "2 eV": 18, "3 eV": 11, "5 eV": 4.4}, "colour_CIELAB": {"L*": 77, "a*": 0, "b*": 5, "C*": 5}, "sunlight_absorbed_by_an_opaque_piece_percent": 45, "daylight_through_a_10_nm_film_percent": 30, "width_of_hyperbolic_range_eV": 0.0, "absorption_of_a_small_sphere_in_water_um2_per_um3": {"400 to 700 nm": 20, "700 to 1350 nm": 7.5}, "mean_interband_ε2_from_800_to_2500_nm": 32}, "structure": {"cell": {"a": 5.942, "c": 11.029}, "sites": [["Ba", "2g", 0, 0, 0.1979], ["Sr", "1c", "1/3", "2/3", 0], ["Sr", "2i", "2/3", "1/3", 0.3305], ["In", "1e", "2/3", "1/3", 0], ["Al", "2h", "1/3", "2/3", 0.3151], ["Al", "3k", 0.1593, 0.8407, 0.5]], "relaxed_in": "r²SCAN", "starting_structure": "a calculated one from the Open Quantum Materials Database"}, "ground_state": {"method": "r²SCAN", "program": "dft", "energy_above_hull_meV_per_atom": 0, "magnetic_order": "none"}, "notes_on_the_results": {"notes": ["The free electrons' plasma energy is 2.26 eV (2.3 across c and 2.2 along c). The mean ε₁ first rises through zero at 0.62 eV, but with an ε₂ of 45 that is too damped to count as a plasmon. The lowest zero that is sharp, or has little loss, is the plasmon at 10.41 eV.", "Up to 8 eV, the mean ε₂ of the transitions between bands has a local peak of 18 at 2.0 eV. It is already over 1 at 0.3 eV, the lowest energy that is looked at, so no onset is given. A clear window, in which it stays under 1 just above the plasmon, is looked for only where the plasmon lies under 5 eV.", "At 633 nm, by axis, ε is −0.22 + 17i across c and 5.1 + 19i along c.", "The absorption of a small sphere of it in water has no strong, clear peak between 0.5 and 5 eV, but rises to 120 μm² per μm³ by 5 eV. The sphere's plasmon needs ε₁ near −3.5 and a small ε₂.", "From 1.58 eV to 1.79 eV, ε₁ is negative for one polarisation and positive for another, and that is the widest of several such stretches. But to count as hyperbolic it has to be larger in size than ε₂ in both, and no such range is 0.05 eV wide. Within that stretch it comes nearest at 1.67 eV, where ε is −2.6 + 15i across c and 1.9 + 11i along c."]}, "run_times": {"this_property": ["r²SCAN single point with independent-particle optics (11 atoms, 256 k-points, 156 bands, k·p interpolation between the k-points): 1.7 min on 4 vCPUs (AMD EPYC)."]}}